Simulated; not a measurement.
{"formula": "MnSnSbO6", "space_group": "C2/c", "property": "orbital make-up of the electronic states", "method": {"name": "r²SCAN+U (U = 1.7 eV on Mn), with Löwdin's projections of the states", "program": "our DFT code", "known_error": "In our tests on eleven compounds of Cr to Ni, VASP's U, which acts on other orbitals than our DFT code's, gave the d states 1 to 9 points more of the valence edge, in one made the lowest empty state another band's, and moved the d states' centre up by up to 0.4 eV and the anion's p down by up to 0.6 in the five where those were compared, while another choice of orbitals often changes a share by 10 to 60% of itself."}, "notes": ["Our DFT code projects the states on free atoms' orbitals, made orthogonal by Löwdin's method, and our own script averages over energy, so counts and shares are approximate.", "A shell's centre is the mean energy of the middle 80% of its filled states, over all its element's atoms, and its marks are the means around their 10% and 90% points. Its count includes its share of the bonds, so a formally empty shell has one too.", "What a shell has below the lowest energy that is counted, as in the 2s bands of N, O and F, is left out, so its count can be short.", "Energies are from the valence-band top, and states are counted down to −12 eV, or −17 for Sn 5s and Sb 5s. A shell may have gaps between its marks, so its centre is a mean and needn't be a level. Weight in a distant band can pull a mark far out, and the centre too.", "The U lowers the filled states of the shell that it acts on and raises the empty ones, so these figures depend on its size.", "The shares of the highest filled and the lowest empty state are means over any states that are degenerate with them. Those within 0.3 eV can differ, since a flatter band nearby can outweigh that state.", "The rest of the states lies in shells that aren't named, such as most elements' outer s, or in no orbital, as between the atoms. Most metals' empty p shells aren't projected on, so their neighbours' counts and shares take in part of that weight.", "These states are calculated without spin–orbit coupling, which would split Sb 5p and Sn 5p.", "The remaining notes are on the crystal's structure and ground state.", "In our tests on oxides, the gap in r²SCAN with a U missed measured ones by 0.5 eV on average, and was about as often too wide as too narrow.", "r²SCAN+U can choose the wrong magnetic order, or give one to a crystal that really has none.", "With a U, an order of the d orbitals can distort a crystal far more than it really does."], "caution": "The crystal's structure or ground state is in some doubt; see the notes after the results.", "values": {"filled_shells": {"Mn 3d": {"electrons_per_atom": 4.8, "centre_eV": -3.62, "lower_mark_eV": -5.5, "upper_mark_eV": -1.2}, "Sn 5s": {"electrons_per_atom": 0.6, "centre_eV": -6.8, "lower_mark_eV": -7.9, "upper_mark_eV": -4.7}, "Sn 5p": {"electrons_per_atom": 0.9, "centre_eV": -4.31, "lower_mark_eV": -5.9, "upper_mark_eV": -2.4}, "Sb 5s": {"electrons_per_atom": 0.7, "centre_eV": -8.44, "lower_mark_eV": -8.6, "upper_mark_eV": -6.6}, "Sb 5p": {"electrons_per_atom": 1.0, "centre_eV": -4.97, "lower_mark_eV": -6.1, "upper_mark_eV": -2.9}, "O 2p": {"electrons_per_atom": 5.0, "centre_eV": -2.94, "lower_mark_eV": -6.2, "upper_mark_eV": -0.8}}, "shares_within_0.3_eV_of_the_valence_band_top_percent": {"O 2p": 82, "Mn 3d": 14, "the rest": 3}, "shares_within_0.3_eV_of_the_conduction_band_bottom_percent": {"Mn 3d": 53, "O 2p": 35, "Sb 5p": 1, "Sn 5p": 1, "Sb 5s": 1, "Sn 5s": 1, "the rest": 8}, "shares_of_the_highest_filled_state_percent": {"O 2p": 76, "Mn 3d": 21, "the rest": 3}, "shares_of_the_lowest_empty_state_percent": {"Mn 3d": 55, "O 2p": 31, "Sn 5p": 2, "Sb 5s": 2, "Sb 5p": 1, "Sn 5s": 1, "the rest": 10}, "other_spins_edge_below_the_valence_band_top_eV": 0.2, "other_spins_edge_above_the_conduction_band_bottom_eV": 1.97, "top_and_bottom_have_opposite_spins": false}, "structure": {"cell": {"a": 5.124, "b": 9.164, "c": 8.779, "beta": 91.16}, "sites": [["Mn", "4a", 0, 0, 0], ["Sn", "4e", 0, 0.3206, 0.25], ["Sb", "4e", 0, 0.6523, 0.25], ["O", "8f", 0.1684, 0.4939, 0.372], ["O", "8f", 0.1696, 0.191, 0.8679], ["O", "8f", 0.1745, 0.1509, 0.3766]], "relaxed_in": "r²SCAN+U (U = 1.7 eV on Mn)", "starting_structure": "a calculated one from the Alexandria database"}, "ground_state": {"method": "r²SCAN+U", "program": "our DFT code", "energy_above_hull_meV_per_atom": 140, "magnetic_order": "ferromagnetic"}, "notes_on_the_results": {"notes": ["The remaining notes are on the crystal's structure and ground state.", "The crystal's relaxation began in space group P-31c with 18 atoms in the primitive cell, and didn't keep that symmetry.", "The electrons with a U may settle in several states, and this is the lowest that a search found in this cell."]}, "run_times": {"this_property": ["Our DFT code, r²SCAN+U single point with density of states (36 atoms, 96 k-points, 462-point k-mesh for the density of states, spin-polarised): 12 min on 16 vCPUs (AMD EPYC)."]}}